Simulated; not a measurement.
{"formula": "ZnInGaO4", "crystal": "ordered InGaZnO4", "space_group": "R3m", "property": "how much a point defect lowers the lattice thermal conductivity", "of": {"defect": "P on In's site", "site": "3a (0, 0, 0.2153)", "charge": 2, "unpaired_electrons": 0, "guest's_distance_from_that_site_in_r²SCAN_Å": 0.02, "masses_amu": {"P": 31.0, "In": 114.8}, "1e20_per_cm3_as_percent_of_the_atoms": 0.12}, "series": ["Defects on In's site in ordered InGaZnO4, at a charge of +2, as scatterers of heat", "P on In's site in ordered InGaZnO4, at each charge, as a scatterer of heat", "P on In's site in different crystals, at a charge of +2, as a scatterer of heat"], "method": {"programs": "VASP 6.6.1 for the forces, phono3py 4.13 for three-phonon scattering and the Boltzmann equation, FourPhonon 1.3 for four-phonon scattering, and our own scripts for the sum over the three lowest branches, isotope scattering (by Tamura's formula), relaxations, force constants and T-matrix", "steps": ["The defect's spin and starting structure were taken from a separate search of ours in VASP, among several structures. By that search's energies in r²SCAN, set against HSE06's band edges, this is its stable charge for Fermi levels from 0 to 2.92 eV above the valence-band top, in a gap of 3.03 eV.", "It was relaxed in r²SCAN in supercells of 63 and 175 sites, and from r²SCAN's structure in HSE06 and in PBEsol in 63, each at that method's own lattice constants, in a uniform background charge. Its distances and stretching constants are given for the large supercell in r²SCAN, and for the small one in the other two.", "In each of those, force constants were calculated for the guest and its first neighbours, and for any far-moved or spin-bearing atoms and their neighbours, by moves of ±0.02 Å, with symmetry used for equivalent atoms. In r²SCAN's small supercell that was done for the nearest 20 atoms, out to about the second neighbours, and every method takes the outer ones' part from there. HSE06 and PBEsol take the change from the small supercell to the large one from r²SCAN. Further out, to about 9 Å, the change in the force constants comes from the defect's strain and the pure crystal's third-order constants.", "Each phonon's rate of scattering is the T-matrix's, which holds to all orders for one defect in an endless crystal (after Mingo and others, 2010). It's averaged over the defect's orientations, multiplied by the concentration, and added to the phonon's other rates. A rate that is given for a frequency is a weighted mean over the phonons within about 12% of it, each scaled to it as the fourth power (or within about 20% and as the square, for the pure crystal's). So near a sharp resonance it can be far from the rate at that very frequency. Mass and bonds interfere, so their separate parts don't add up to the whole. A resonance here is a frequency at which one scattering channel's phase shift rises through an odd multiple of π/2, where that channel scatters as strongly as it can. It may be sharp or very broad, and is counted only if the shift goes on by at least 0.1π before it falls back. The shifts are found with the crystal's spectrum smoothed over about 0.2% of its highest frequency, so a resonance that needs a sharper feature of that spectrum, such as a flat band's edge, isn't counted. In 200 tests on coarser grids of frequencies and wavevectors, 96% gave the same result within 3%. In the others the lowest resonance moved by up to 60%, or was found on only one grid.", "The pure crystal was relaxed in each method, at 0 K and with no thermal expansion. HSE06's was relaxed in r²SCAN with the hybrid's change in the forces and stress added, as found in a supercell of 63 atoms.", "Its harmonic force constants come from moving each atom by ±0.02 Å, in r²SCAN in a supercell of 224 atoms. HSE06's and PBEsol's are those, plus the method's own difference from r²SCAN in 63 atoms. Each supercell has one k-point, away from Γ, and a cutoff of 420 eV. The dipoles' long-range part has VASP's Born charges in PBEsol, and the electronic permittivity in r²SCAN from our DFT code. It's multiplied by 1.07 in HSE06 and 0.89 in PBEsol, as fitted to their distant force constants.", "Its third- and fourth-order constants were fitted to the forces in small, randomly shaken supercells, in r²SCAN and in PBEsol. HSE06 has no fit of its own. It takes r²SCAN's, with the third order multiplied by 0.97, the ratio of the two methods' cubic forces in one shaken supercell.", "The conductivity is the lattice's alone, with three-phonon, four-phonon and natural isotope scattering, and is a mean over directions unless one is named. Relaxation times were summed over a mesh of 4,761 wavevectors, except in the three lowest branches, which our own script summed over 6,000 distinct ones that crowd towards Γ. There the three- and four-phonon rates are interpolated, with the three-phonon ones near Γ calculated on meshes two and four times as fine. For longer waves than were calculated, both are taken to fall as the square of the frequency. What the full solution of the Boltzmann equation adds to the relaxation times' result was taken from a mesh of 729 wavevectors, and the tunnelling between branches was added."], "known_error": "This method missed our pass mark against measurements at 300 K. For 11 impurities that give few free carriers, r²SCAN's added thermal resistivity is typically off by a factor of 1.6, either way, where the mark was 1.5. The worst three are off by 2.5 to 3, and the conductivity itself typically by 22%. Of 21 pairs of their samples that differ clearly, 15 are in the right order. A twelfth impurity gave no result. No oxide is in that check. It's much worse for dopants that give free carriers. For five in Si, 3C-SiC and GaN, the measured added resistivity is typically four times r²SCAN's, and can be far more, probably because the carriers' own scattering is left out. So these values aren't those of a crystal with that many free carriers. The change in the force constants is cut off beyond the nearest atoms, in every method alike. Against r²SCAN's own forces for a frozen sound wave, on ten dopants, that put the bonds' part of the scattering off by about 10% in the middle of the acoustic band, and by a typical factor of 1.5 (2.7 at worst) at the lowest frequencies tested, either way. Against published calculations of 12 defects, r²SCAN's added resistivity is within 40% for nine. For three shallow dopants it's about two to four times smaller than theirs, which we haven't explained."}, "results": {"r²SCAN": {"mean_conductivity_at_300_K_without_free_carriers_W_per_m_K": {"pure": 24.6, "1e17 per cm³": 24.6, "1e18 per cm³": 24.5, "1e19 per cm³": 23.8, "1e20 per cm³": 19.7, "1e21 per cm³": 11.1}, "defects_per_cm3_that_lower_it_by": {"a tenth": 3.7e+19, "half": 7.1e+20}, "with_1e20_defects_per_cm3": {"fall_at_300_K_percent": 20, "added_thermal_resistivity_at_300_K_m_K_per_kW": 10, "conductivity_at_300_K_with_part_of_the_scattering_W_per_m_K": {"the change of mass alone": 23.1, "the change of the bonds alone": 20.3}, "other_conductivities_W_per_m_K": {"across c, at 300 K": {"pure": 27.8, "with_defects": 22.0}, "along c, at 300 K": {"pure": 18.2, "with_defects": 15.1}, "at 200 K": {"pure": 43.5, "with_defects": 31.2}, "at 400 K": {"pure": 17.2, "with_defects": 14.6}, "at 600 K": {"pure": 10.6, "with_defects": 9.5}, "with boundaries that limit free paths to 20 nm, at 300 K": {"pure": 5.76, "with_defects": 4.78}, "with boundaries that limit free paths to 100 nm, at 300 K": {"pure": 10.4, "with_defects": 7.95}, "with boundaries that limit free paths to 1000 nm, at 300 K": {"pure": 17.0, "with_defects": 12.8}}, "below_which_half_of_the_heat_is_carried_by_relaxation_times_at_300_K": {"frequency_THz": {"pure": 1.7}, "free_path_nm": {"pure": 180}}, "mean_scattering_rates_of_phonons_at_300_K_per_ns": {"0.5 THz": {"by_the_defects": 0.042, "by_their_mass_alone": 0.0083, "by_their_bonds_alone": 0.033, "in_the_pure_crystal": 1.8}, "1 THz": {"by_the_defects": 0.7, "by_their_mass_alone": 0.12, "by_their_bonds_alone": 0.55, "in_the_pure_crystal": 8.0}, "1.5 THz": {"by_the_defects": 3.5, "by_their_mass_alone": 0.61, "by_their_bonds_alone": 2.8, "in_the_pure_crystal": 21}, "2 THz": {"by_the_defects": 13, "by_their_mass_alone": 1.3, "by_their_bonds_alone": 12, "in_the_pure_crystal": 37}, "3 THz": {"by_the_defects": 87, "by_their_mass_alone": 12, "by_their_bonds_alone": 90, "in_the_pure_crystal": 130}, "4 THz": {"by_the_defects": 96, "by_their_mass_alone": 23, "by_their_bonds_alone": 87, "in_the_pure_crystal": 170}}}, "lowest_resonance": {"frequency_THz": 2.4}, "the_guest's_neighbours": [{"to": "3 O", "distance_Å": 1.77, "stretching_constant_eV_per_Å2": 1.0}, {"to": "3 O", "distance_Å": 1.79, "stretching_constant_eV_per_Å2": 0.0}], "In's_neighbours_in_the_pure_crystal": [{"to": "6 O", "distance_Å": 2.19, "stretching_constant_eV_per_Å2": 4.3}], "principal_stiffnesses_against_moving_that_atom_alone_eV_per_Å2": {"P": [21.5, 25.0, 25.0], "In in the pure crystal": [10.3, 19.5, 19.5]}}, "HSE06": {"mean_conductivity_at_300_K_without_free_carriers_W_per_m_K": {"pure": 25.5, "1e17 per cm³": 25.5, "1e18 per cm³": 25.4, "1e19 per cm³": 24.5, "1e20 per cm³": 19.6, "1e21 per cm³": 10.6}, "defects_per_cm3_that_lower_it_by": {"a tenth": 2.9e+19, "half": 5.7e+20}, "with_1e20_defects_per_cm3": {"fall_at_300_K_percent": 23, "added_thermal_resistivity_at_300_K_m_K_per_kW": 12, "conductivity_at_300_K_with_part_of_the_scattering_W_per_m_K": {"the change of mass alone": 23.9, "the change of the bonds alone": 20.0}, "other_conductivities_W_per_m_K": {"across c, at 300 K": {"pure": 28.7, "with_defects": 21.8}, "along c, at 300 K": {"pure": 19.1, "with_defects": 15.1}, "at 200 K": {"pure": 44.8, "with_defects": 30.3}, "at 400 K": {"pure": 17.8, "with_defects": 14.5}, "at 600 K": {"pure": 11.0, "with_defects": 9.61}, "with boundaries that limit free paths to 20 nm, at 300 K": {"pure": 5.88, "with_defects": 4.78}, "with boundaries that limit free paths to 100 nm, at 300 K": {"pure": 10.7, "with_defects": 7.85}, "with boundaries that limit free paths to 1000 nm, at 300 K": {"pure": 17.4, "with_defects": 12.5}}, "below_which_half_of_the_heat_is_carried_by_relaxation_times_at_300_K": {"frequency_THz": {"pure": 1.7}, "free_path_nm": {"pure": 180}}, "mean_scattering_rates_of_phonons_at_300_K_per_ns": {"0.5 THz": {"by_the_defects": 0.06, "by_their_mass_alone": 0.0078, "by_their_bonds_alone": 0.051, "in_the_pure_crystal": 1.7}, "1 THz": {"by_the_defects": 1.0, "by_their_mass_alone": 0.12, "by_their_bonds_alone": 0.86, "in_the_pure_crystal": 8.2}, "1.5 THz": {"by_the_defects": 5.3, "by_their_mass_alone": 0.59, "by_their_bonds_alone": 4.7, "in_the_pure_crystal": 20}, "2 THz": {"by_the_defects": 26, "by_their_mass_alone": 1.3, "by_their_bonds_alone": 26, "in_the_pure_crystal": 35}, "3 THz": {"by_the_defects": 95, "by_their_mass_alone": 11, "by_their_bonds_alone": 95, "in_the_pure_crystal": 120}, "4 THz": {"by_the_defects": 100, "by_their_mass_alone": 24, "by_their_bonds_alone": 92, "in_the_pure_crystal": 170}}}, "lowest_resonance": {"frequency_THz": 2.5}, "the_guest's_neighbours": [{"to": "3 O", "distance_Å": 1.77}, {"to": "2 O", "distance_Å": 1.78}, {"to": "1 O", "distance_Å": 1.8}], "In's_neighbours_in_the_pure_crystal": [{"to": "6 O", "distance_Å": 2.19, "stretching_constant_eV_per_Å2": 4.1}], "principal_stiffnesses_against_moving_that_atom_alone_eV_per_Å2": {"P": [24.1, 27.6, 27.7], "In in the pure crystal": [10.3, 19.5, 19.5]}}, "PBEsol": {"mean_conductivity_at_300_K_without_free_carriers_W_per_m_K": {"pure": 23.3, "1e17 per cm³": 23.3, "1e18 per cm³": 23.2, "1e19 per cm³": 22.6, "1e20 per cm³": 18.8, "1e21 per cm³": 10.6}, "defects_per_cm3_that_lower_it_by": {"a tenth": 3.9e+19, "half": 7.5e+20}, "with_1e20_defects_per_cm3": {"fall_at_300_K_percent": 19, "added_thermal_resistivity_at_300_K_m_K_per_kW": 10, "conductivity_at_300_K_with_part_of_the_scattering_W_per_m_K": {"the change of mass alone": 21.9, "the change of the bonds alone": 19.3}, "other_conductivities_W_per_m_K": {"across c, at 300 K": {"pure": 26.2, "with_defects": 20.9}, "along c, at 300 K": {"pure": 17.5, "with_defects": 14.6}, "at 200 K": {"pure": 41.0, "with_defects": 29.7}, "at 400 K": {"pure": 16.3, "with_defects": 13.8}, "at 600 K": {"pure": 10.2, "with_defects": 9.14}, "with boundaries that limit free paths to 20 nm, at 300 K": {"pure": 5.48, "with_defects": 4.56}, "with boundaries that limit free paths to 100 nm, at 300 K": {"pure": 9.81, "with_defects": 7.57}, "with boundaries that limit free paths to 1000 nm, at 300 K": {"pure": 16.0, "with_defects": 12.2}}, "below_which_half_of_the_heat_is_carried_by_relaxation_times_at_300_K": {"frequency_THz": {"pure": 1.6}, "free_path_nm": {"pure": 190}}, "mean_scattering_rates_of_phonons_at_300_K_per_ns": {"0.5 THz": {"by_the_defects": 0.044, "by_their_mass_alone": 0.0091, "by_their_bonds_alone": 0.034, "in_the_pure_crystal": 1.9}, "1 THz": {"by_the_defects": 0.73, "by_their_mass_alone": 0.14, "by_their_bonds_alone": 0.56, "in_the_pure_crystal": 8.4}, "1.5 THz": {"by_the_defects": 3.8, "by_their_mass_alone": 0.66, "by_their_bonds_alone": 3.0, "in_the_pure_crystal": 22}, "2 THz": {"by_the_defects": 16, "by_their_mass_alone": 1.4, "by_their_bonds_alone": 15, "in_the_pure_crystal": 40}, "3 THz": {"by_the_defects": 81, "by_their_mass_alone": 11, "by_their_bonds_alone": 81, "in_the_pure_crystal": 120}, "4 THz": {"by_the_defects": 97, "by_their_mass_alone": 23, "by_their_bonds_alone": 86, "in_the_pure_crystal": 190}}}, "lowest_resonance": {"frequency_THz": 2.3}, "the_guest's_neighbours": [{"to": "4 O", "distance_Å": 1.78}, {"to": "1 O", "distance_Å": 1.8}, {"to": "1 O", "distance_Å": 1.82}], "In's_neighbours_in_the_pure_crystal": [{"to": "6 O", "distance_Å": 2.19, "stretching_constant_eV_per_Å2": 4.1}], "principal_stiffnesses_against_moving_that_atom_alone_eV_per_Å2": {"P": [21.1, 24.5, 24.6], "In in the pure crystal": [9.7, 18.4, 18.4]}}}, "agreement": "At 300 K, 1e20 of these defects per cm³ lower the mean conductivity by 20% in r²SCAN, 23% in HSE06 and 19% in PBEsol. So the methods agree closely on the added resistivity, whose largest value is 1.17 times the smallest. Beside that of the In that it replaces, the guest's mean stiffness is 45% higher in r²SCAN, 61% higher in HSE06 and 51% higher in PBEsol. In every method the change of the bonds alone scatters more than that of mass. The lowest resonance is at 2.4 THz in r²SCAN, 2.5 THz in HSE06 and 2.3 THz in PBEsol.", "structure": {"host": {"cell_in_Å": {"r²SCAN": {"a": 3.317, "c": 25.809}, "HSE06": {"a": 3.313, "c": 25.837}, "PBEsol": {"a": 3.317, "c": 25.791}}, "sites_in_r²SCAN": [["Zn", "3a", 0.0, 0.0, -0.0004], ["In", "3a", 0.0, 0.0, 0.2153], ["Ga", "3a", 0.0, 0.0, 0.4313], ["O", "3a", 0.0, 0.0, 0.0973], ["O", "3a", 0.0, 0.0, 0.3548], ["O", "3a", 0.0, 0.0, 0.507], ["O", "3a", 0.0, 0.0, 0.9232]], "starting_structure": "a calculated one from the Materials Project"}, "the_guest's_place_in_r²SCAN_as_fractions_of_the_cell": [0.0, 0.0, 0.216], "nearby_atoms_in_r²SCAN_in_Å_from_the_guest_with_x_along_a_and_y_in_the_plane_of_a_and_b": [["P", 0.0, 0.0, 0.0], ["O", -1.29, 0.75, 0.96], ["O", 0.0, -1.49, 0.96], ["O", 1.29, 0.75, 0.96], ["O", -1.3, -0.75, -0.98], ["O", 0.0, 1.5, -0.98], ["O", 1.29, -0.75, -0.98], ["O", 0.0, 0.0, -3.24], ["In", 1.64, -2.82, -0.04], ["In", 1.62, 2.83, -0.04], ["In", -1.62, 2.83, -0.04], ["In", 3.26, -0.01, -0.04], ["In", -3.26, -0.01, -0.04], ["In", -1.64, -2.82, -0.04]]}, "notes": {"on all the methods": ["These values are for this defect alone, spread at random, with no clusters or precipitates. The higher concentrations may be far more than the crystal can dissolve.", "A charged defect comes with free carriers or with other defects that balance its charge, and their own scattering is left out, as is any heat that carriers conduct. For a shallow dopant, the free carriers can scatter more than the dopant does.", "The charge's pull on the ions is included only within the supercell. In 16 tests in r²SCAN, carrying it on to 11 Å by Coulomb's law typically raised the added resistivity by about 10% (from −4 to +21%), so it's probably a little low here, unless other charges screen that pull. The rates at the lowest frequencies typically rose by half, and at most nearly threefold, while some others fell. In 56 more tests it moved the lowest resonance by over 10% in about a tenth, and at most by a factor of two.", "In r²SCAN the defect has less symmetry in the small supercell than in the large one. So where HSE06 and PBEsol split neighbours or stiffnesses that are alike in r²SCAN, that's probably their small supercell's doing.", "Spin–orbit coupling is left out.", "In r²SCAN, the added resistivity at 1e20 per cm³ changes by under 0.1% without the finest mesh of wavevectors, by relaxation times, and by 3.3% if the second neighbours' own force constants come from the strain alone.", "The real material's atoms are disordered, which scatters phonons strongly. This ordered model conducts much better, so a defect lowers its conductivity by a larger share.", "The pure crystal's own force constants and scattering rates were calculated once beforehand, in 1,491 core-hours, which the runs below leave out.", "VASP prints its BRMIX warning once in a charged cell's first, rough run, since that starts from neutral atoms' density. That one is harmless."]}, "run_times": ["r²SCAN relaxation in VASP, 2 runs (63 atoms): 189 to 1,553 s each on 16 vCPUs (AMD EPYC, Intel Xeon).", "r²SCAN force constants in VASP, 3 runs (63 atoms): 1,757 to 3,024 s each on 16 vCPUs (AMD EPYC).", "the change in the force constants, and the supercell's stability, 4 runs: 1 to 2 s each on 4 vCPUs (AMD EPYC).", "r²SCAN relaxation in VASP, 2 runs (175 atoms): 921 to 1,994 s each on 32 vCPUs (AMD EPYC).", "r²SCAN force constants in VASP, 6 runs (175 atoms): 2,269 to 3,808 s each on 32 vCPUs (AMD EPYC, Intel Xeon).", "the T-matrix, and the Boltzmann equation in phono3py, 3 runs: 225 to 313 s each on 16 vCPUs (AMD EPYC, Intel Xeon).", "the scattering's phase shifts, for any resonances, 3 runs: 79 to 83 s each on 16 vCPUs (Intel Xeon).", "HSE06 relaxation in VASP (63 atoms): 1,339 s on 16 vCPUs (AMD EPYC).", "HSE06 force constants in VASP, 12 runs (63 atoms): 1,583 to 2,759 s each on 16 vCPUs (AMD EPYC, Intel Xeon).", "PBEsol relaxation in VASP (63 atoms): 220 s on 16 vCPUs (AMD EPYC).", "PBEsol force constants in VASP (63 atoms): 3,963 s on 16 vCPUs (AMD EPYC)."]}